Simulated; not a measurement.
{"formula": "TiPt3", "space_group": "P6_3/mmc", "property": "orbital make-up of the electronic states", "method": {"name": "r²SCAN, with Löwdin's projections of the states", "program": "our DFT code", "known_error": "In our tests on 61 crystals, our DFT code and VASP agreed within 0.05 eV on a centre and 1 point on a share nine times in ten, but another choice of orbitals often changes a share by 10 to 60% of itself, and typically moves a centre by 0.1 eV, or by 0.3 for an early metal's d and 0.7 for a metal's p."}, "notes": ["Our DFT code projects the states on free atoms' orbitals, made orthogonal by Löwdin's method, and our own script averages over energy, so counts and shares are approximate.", "A shell's centre is the mean energy of the middle 80% of its filled states, over all its element's atoms, and its marks are the means around their 10% and 90% points. Its count includes its share of the bonds, so a formally empty shell has one too.", "Energies are from the Fermi level, and states are counted down to −12 eV, or −17 for Ti 3d. A shell may have gaps between its marks, so its centre is a mean and needn't be a level. Weight in a distant band can pull a mark far out, and the centre too.", "Densities of states are of both spins, and are converged to about 5%, except beside narrow peaks and in dips. Those at the Fermi level are averaged over about 0.1 eV, so beside a steep edge they take in its tail.", "The rest of the states lies in shells that aren't named, such as most elements' outer s, or in no orbital, as between the atoms. Most metals' empty p shells aren't projected on, so their neighbours' counts and shares take in part of that weight.", "These states are calculated without spin–orbit coupling, which would split Pt 5d.", "The remaining notes are on the crystal's structure and ground state.", "A crystal with this formula and space group has been made, but this one began from another, predicted structure, and needn't have the same arrangement of atoms."], "structure": {"cell": {"a": 5.568, "c": 4.489}, "sites": [["Ti", "2c", "1/3", "2/3", 0.25], ["Pt", "6h", 0.8327, 0.6654, 0.25]], "relaxed_in": "r²SCAN", "starting_structure": "a calculated one from the Materials Project"}, "values": {"filled_shells": {"Ti 3d": {"electrons_per_atom": 2.8, "centre_eV": -3.08, "lower_mark_eV": -6.2, "upper_mark_eV": -0.8}, "Pt 5d": {"electrons_per_atom": 8.9, "centre_eV": -3.91, "lower_mark_eV": -6.3, "upper_mark_eV": -1.4}}, "states_at_the_fermi_level_per_eV_per_atom": 0.24, "mean_states_per_eV_per_atom_in_ranges_from_the_fermi_level": {"−1.5 to 0 eV": 0.66, "−0.3 to 0 eV": 0.33, "0 to 0.3 eV": 0.58, "0 to 1.5 eV": 1.05}, "shares_at_the_fermi_level_percent": {"Pt 5d": 59, "Ti 3d": 17, "the rest": 24}, "states_at_the_fermi_level_per_eV_per_atom_of_its_element": {"Ti 3d": 0.16, "Pt 5d": 0.19}}, "ground_state": {"method": "r²SCAN", "program": "our DFT code", "energy_above_hull_meV_per_atom": 14, "magnetic_order": "none"}, "notes_on_the_results": {"notes": ["Within 1.5 eV of the Fermi level the density of states, per eV and atom and averaged over about 0.1 eV, is highest (2.04) at +1.20 eV. Within 1.5 eV of the Fermi level it is lowest (0.18) at −0.05 eV.", "The remaining notes are on the crystal's structure and ground state.", "The crystal lies 14 meV per atom above another structure of this formula, one from the Materials Project in space group P-3m1."]}, "run_times": {"this_property": ["Our DFT code, r²SCAN single point with density of states (8 atoms, 8×8×8 k-mesh, 2,940-point k-mesh for the density of states): 83 s on 4 vCPUs (Intel Xeon)."]}}